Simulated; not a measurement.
{"formula": "Mg2NiO4", "space_group": "Imma", "property": "infrared spectrum", "method": {"name": "r²SCAN+U (U = 2.4 eV on Ni), from the harmonic vibrations at Γ and the Born charges", "program": "dft", "known_error": "In our tests of r²SCAN on 200 measured infrared and Raman lines of 41 crystals, half of the frequencies were within 1.6% and nine in ten within 7%, soft ones worst, but no intensity was compared with a measurement."}, "notes": ["By symmetry, the optical modes are 5Ag + 2B1g + 4B2g + 4B3g, seen in Raman spectra alone; 8B1u + 6B2u + 6B3u, seen in infrared spectra alone; and 4Au, seen in neither.", "Only a few kinds of bond are examined in naming a mode's motion, so it may also stretch others.", "The lines are at their harmonic, transverse frequencies. Stability away from Γ wasn't calculated. Intensities are areas, averaged over directions and for a mole of the formula as it's written. A relative one has the largest as 100, and is null where symmetry forbids the line. Brackets give the direction of the field that is absorbed. Only the main shares of the kinetic energy are given.", "The remaining notes are on the crystal's structure and ground state.", "In a compound of low-spin Fe, Co or Ni without moments, the gap in r²SCAN+U can be too wide as well as too narrow."], "values": {"infrared_active_lines": 20, "strongest_line_cm-1": 471, "its_intensity_km_per_mol": 1028, "total_intensity_km_per_mol": 3862, "highest_polar_longitudinal_frequency_cm-1": 758, "lines": [{"frequency_cm-1": 215, "symmetry": "B2u (∥ b)", "relative_intensity": 12, "raman_active": false, "kinetic_energy": "Mg 76%, O 24%"}, {"frequency_cm-1": 229, "symmetry": "B2u (∥ b)", "relative_intensity": 3, "raman_active": false, "kinetic_energy": "Mg 66%, O 20%"}, {"frequency_cm-1": 235, "symmetry": "B3u (∥ a)", "relative_intensity": 0, "raman_active": false, "kinetic_energy": "Ni 54%, O 34%"}, {"frequency_cm-1": 236, "symmetry": "Au", "relative_intensity": null, "raman_active": false, "kinetic_energy": "Ni 35%, O 33%, Mg 33%"}, {"frequency_cm-1": 264, "symmetry": "B3g", "relative_intensity": null, "raman_active": true, "kinetic_energy": "Mg 82%, O 18%"}, {"frequency_cm-1": 267, "symmetry": "B3u (∥ a)", "relative_intensity": 5, "raman_active": false, "kinetic_energy": "Mg 44%, Ni 32%, O 24%"}, {"frequency_cm-1": 271, "symmetry": "B1u (∥ c)", "relative_intensity": 2, "raman_active": false, "kinetic_energy": "Mg 59%, Ni 23%, O 19%"}, {"frequency_cm-1": 284, "symmetry": "Ag", "relative_intensity": null, "raman_active": true, "kinetic_energy": "Mg 64%, O 36%"}, {"frequency_cm-1": 287, "symmetry": "B2g", "relative_intensity": null, "raman_active": true, "kinetic_energy": "Mg 64%, O 36%"}, {"frequency_cm-1": 340, "symmetry": "B1u (∥ c)", "relative_intensity": 5, "raman_active": false, "kinetic_energy": "Mg 74%, Ni 21%"}, {"frequency_cm-1": 355, "symmetry": "B3g", "relative_intensity": null, "raman_active": true, "kinetic_energy": "O 97%"}, {"frequency_cm-1": 357, "symmetry": "B1g", "relative_intensity": null, "raman_active": true, "kinetic_energy": "O 100%", "motion": "stretches Mg–O"}, {"frequency_cm-1": 360, "symmetry": "Au", "relative_intensity": null, "raman_active": false, "kinetic_energy": "Ni 52%, Mg 42%"}, {"frequency_cm-1": 364, "symmetry": "B2u (∥ b)", "relative_intensity": 23, "raman_active": false, "kinetic_energy": "Mg 69%, O 18%", "motion": "stretches Mg–O"}, {"frequency_cm-1": 422, "symmetry": "Ag", "relative_intensity": null, "raman_active": true, "kinetic_energy": "O 85%"}, {"frequency_cm-1": 437, "symmetry": "B1u (∥ c)", "relative_intensity": 3, "raman_active": false, "kinetic_energy": "Ni 59%, Mg 35%"}, {"frequency_cm-1": 439, "symmetry": "B2g", "relative_intensity": null, "raman_active": true, "kinetic_energy": "O 99%", "motion": "stretches Ni–O"}, {"frequency_cm-1": 445, "symmetry": "B1g", "relative_intensity": null, "raman_active": true, "kinetic_energy": "O 100%", "motion": "stretches Ni–O"}, {"frequency_cm-1": 456, "symmetry": "Au", "relative_intensity": null, "raman_active": false, "kinetic_energy": "O 83%", "motion": "stretches Ni–O"}, {"frequency_cm-1": 457, "symmetry": "B3u (∥ a)", "relative_intensity": 5, "raman_active": false, "kinetic_energy": "Mg 83%, O 15%", "motion": "stretches Mg–O"}, {"frequency_cm-1": 471, "symmetry": "B3u (∥ a)", "relative_intensity": 100, "raman_active": false, "kinetic_energy": "O 69%, Ni 31%", "motion": "stretches Ni–O"}, {"frequency_cm-1": 471, "symmetry": "B2u (∥ b)", "relative_intensity": 3, "raman_active": false, "kinetic_energy": "O 78%, Mg 16%", "motion": "stretches Mg–O"}, {"frequency_cm-1": 489, "symmetry": "B1u (∥ c)", "relative_intensity": 34, "raman_active": false, "kinetic_energy": "Mg 60%, O 39%", "motion": "stretches Mg–O"}, {"frequency_cm-1": 497, "symmetry": "B3g", "relative_intensity": null, "raman_active": true, "kinetic_energy": "O 87%", "motion": "stretches Mg–O"}, {"frequency_cm-1": 509, "symmetry": "B1u (∥ c)", "relative_intensity": 9, "raman_active": false, "kinetic_energy": "O 58%, Mg 24%, Ni 18%"}, {"frequency_cm-1": 525, "symmetry": "B2u (∥ b)", "relative_intensity": 23, "raman_active": false, "kinetic_energy": "O 55%, Mg 41%", "motion": "stretches Mg–O"}, {"frequency_cm-1": 535, "symmetry": "B2g", "relative_intensity": null, "raman_active": true, "kinetic_energy": "O 88%", "motion": "stretches Ni–O"}, {"frequency_cm-1": 543, "symmetry": "B3u (∥ a)", "relative_intensity": 26, "raman_active": false, "kinetic_energy": "O 47%, Ni 41%", "motion": "stretches Ni–O"}, {"frequency_cm-1": 545, "symmetry": "Au", "relative_intensity": null, "raman_active": false, "kinetic_energy": "O 79%, Mg 20%", "motion": "stretches Mg–O"}, {"frequency_cm-1": 548, "symmetry": "Ag", "relative_intensity": null, "raman_active": true, "kinetic_energy": "O 92%"}, {"frequency_cm-1": 560, "symmetry": "B3g", "relative_intensity": null, "raman_active": true, "kinetic_energy": "O 98%", "motion": "stretches Mg–O"}, {"frequency_cm-1": 569, "symmetry": "B1u (∥ c)", "relative_intensity": 26, "raman_active": false, "kinetic_energy": "O 75%, Ni 23%", "motion": "stretches Ni–O"}, {"frequency_cm-1": 597, "symmetry": "B1u (∥ c)", "relative_intensity": 21, "raman_active": false, "kinetic_energy": "O 81%, Ni 16%", "motion": "stretches Mg–O and Ni–O"}, {"frequency_cm-1": 602, "symmetry": "Ag", "relative_intensity": null, "raman_active": true, "kinetic_energy": "O 94%", "motion": "stretches Mg–O and Ni–O"}, {"frequency_cm-1": 617, "symmetry": "B2u (∥ b)", "relative_intensity": 28, "raman_active": false, "kinetic_energy": "O 68%, Ni 28%", "motion": "stretches Ni–O and Mg–O"}, {"frequency_cm-1": 680, "symmetry": "B2g", "relative_intensity": null, "raman_active": true, "kinetic_energy": "O 77%, Mg 23%", "motion": "stretches Mg–O"}, {"frequency_cm-1": 684, "symmetry": "B3u (∥ a)", "relative_intensity": 22, "raman_active": false, "kinetic_energy": "O 73%, Mg 20%", "motion": "stretches Mg–O"}, {"frequency_cm-1": 706, "symmetry": "Ag", "relative_intensity": null, "raman_active": true, "kinetic_energy": "O 94%", "motion": "stretches Mg–O"}, {"frequency_cm-1": 709, "symmetry": "B1u (∥ c)", "relative_intensity": 24, "raman_active": false, "kinetic_energy": "O 82%", "motion": "stretches Mg–O"}]}, "structure": {"cell": {"a": 5.778, "b": 5.806, "c": 8.367}, "sites": [["Mg", "4a", 0, 0, 0], ["Mg", "4e", 0, 0.25, 0.6069], ["Ni", "4c", 0.25, 0.25, 0.25], ["O", "8h", 0, 0.0339, 0.2494], ["O", "8i", 0.2349, 0.25, 0.0271]], "relaxed_in": "r²SCAN+U (U = 2.4 eV on Ni)", "starting_structure": "a guess, made by putting other elements into another crystal's structure, and relaxing or resizing it with learned potentials"}, "ground_state": {"method": "r²SCAN+U", "program": "dft", "energy_above_hull_meV_per_atom": 95, "magnetic_order": "none"}, "notes_on_the_results": {"notes": ["The Born charges, as means over directions and each element's atoms, are 2.04 for Mg, 2.41 for Ni and −1.62 for O. A line's dipole needn't follow from the mean Born charges, since their principal values run from 0.69 to 3.04 for Mg, from 0.84 to 4.40 for Ni and from −2.69 to −0.66 for O."]}, "run_times": {"this_property": ["r²SCAN+U DFPT Γ-point phonons, permittivity and Born charges with their ground state (14 atoms, 180 k-points, 720-point k-mesh for the field's response in a reduced basis): 17 min on 16 vCPUs (AMD EPYC)."]}}